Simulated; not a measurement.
{"formula": "Fe5O4F8", "space_group": "Cmmm", "property": "effective masses", "method": {"name": "r²SCAN+U without spin–orbit coupling or phonons, as the bare bands' conductivity masses, averaged over each edge's carriers at 300 K", "program": "The DFT code and BoltzTraP2 26.3.1", "known_error": "We have no test on magnets, whose masses depend strongly on the functional and the U."}, "notes": ["A carrier's mass is the harmonic mean over directions.", "The distance to the next band is the least at one k-point, among the states within 0.1 eV of the edge.", "A density-of-states mass is that of one band with both spins which would hold as many carriers.", "The moments are held in their order, which a real crystal may have lost at 300 K. Another order, even of nearly the same energy, can halve or double a heavy mass.", "These masses can depend strongly on the U, and with the same U two codes differed by a quarter in one of our tests. Real carriers in such a crystal may hop as small polarons, which are left out.", "Coordinates of k are in the reciprocal axes of the conventional cell.", "The remaining notes are on the crystal's structure and ground state.", "In our tests on five chlorides and bromides, the gap in r²SCAN with a U was up to 1.5 eV too narrow. We have tested no fluoride, whose gap may be several eV too narrow.", "r²SCAN+U can choose the wrong magnetic order, or give one to a crystal that really has none."], "caution": "Some of these results are doubtful; see the notes after them.", "structure": {"cell": {"a": 6.369, "b": 6.869, "c": 8.789}, "sites": [["Fe", "2a", 0, 0, 0], ["Fe", "4k", 0, 0, 0.327], ["Fe", "4l", 0, 0.5, 0.1804], ["O", "8o", 0.1958, 0, 0.156], ["F", "4h", 0.194, 0, 0.5], ["F", "4i", 0, 0.3091, 0], ["F", "8n", 0, 0.2889, 0.322]], "relaxed_in": "r²SCAN+U (U = 2.5 eV on Fe)", "starting_structure": "a calculated one from the Materials Project"}, "values": {"electron_mass_mₑ": 1.7, "electron_masses_by_direction_mₑ": {"along c": 1.0, "along a": 1.3, "along b": 24}, "electron_density_of_states_mass_mₑ": 2.6, "effective_density_of_conduction_states_at_300_K_per_cm3": 1e+20, "conduction_bottom_at": "near k = (0.39, 0, 0.5)", "distance_to_the_next_conduction_band_of_its_spin_eV": 1.71, "distance_to_the_conduction_bottom_of_the_other_spin_eV": 1.3, "hole_mass_mₑ": 1.6, "hole_masses_by_direction_mₑ": {"along a": 0.67, "along b": 3.5, "along c": 8.0}, "hole_density_of_states_mass_mₑ": 3.4, "effective_density_of_valence_states_at_300_K_per_cm3": 1.5e+20, "valence_top_at": "zone-boundary point k = (0.5, 0.5, 0.5)", "distance_to_the_next_valence_band_of_its_spin_eV": 0.29, "distance_to_the_valence_top_of_the_other_spin_eV": 0.06}, "ground_state": {"method": "r²SCAN+U", "program": "dft", "energy_above_hull_meV_per_atom": 63, "magnetic_order": "ferrimagnetic", "kind_of_order_is_decided_in_this_method": false}, "notes_on_the_results": {"notes": ["The gap of these bands, 1.07 eV, is well under HSE06's, 2.15, but HSE06 can overstate the gaps of such compounds, so either may be the nearer.", "The remaining notes are on the crystal's structure and ground state.", "Learned potentials relaxed some other structures of this formula and put them higher, and DFT didn't calculate them, so one may still be lower.", "The magnetic order is undecided, since the lowest states are too close to rank with confidence.", "The gap depends on the order: in r²SCAN+U and on the same k-points, another state, with opposed spins and no net moment, has a gap that is 0.10 eV wider."]}, "run_times": {"this_property": ["r²SCAN+U single point with band energies, 6 runs (17 atoms, 240 k-points, spin-polarised): from 11 s (bands at 1 k-point) to 37 s (bands at 320 k-points) on 16 vCPUs (AMD EPYC), summing to 2.7 min.", "BoltzTraP2, band interpolation and Boltzmann transport (17 atoms, 6 bands, 565 irreducible k-points): 8 s on 4 vCPUs (AMD EPYC).", "Together these used 44 vCPU-minutes."]}}